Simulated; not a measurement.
{"material": "amorphous In₅₀Al₂₇Sn₂₃ oxide", "nominal_atomic_percent": {"Al": 10.33, "In": 19.12, "O": 61.76, "Sn": 8.8}, "how_its_cells_were_made": "The learned potential PET-MAD-S 1.6 cooled 6 melts of about 102 atoms (starting temperature 3600 to 4100 K) at 79 to 91 K/ps, with its pressure corrected to DFT's, to 45% of their starting temperature, and then to 300 K in a few ps. VASP, in r²SCAN+rVV10 without spin, then relaxed each glass's atoms and volume at 0 K. Springs kept the hot anions from pairing. So fast a quench leaves more disorder than a real glass has, and the composition may really crystallise or unmix.", "cell": "Number 3 of 6. One cell's values scatter about the glass's.", "atoms_in_the_cell": {"Al": 11, "In": 19, "O": 63, "Sn": 9}, "structure": {"method": "A learned potential's quench, last relaxed in r²SCAN+rVV10 by our DFT code.", "cubic_cell_side_angstrom": 10.882, "positions_angstrom": {"Al": [[5.87, 6.8, 9.3], [6.42, 2.3, 1.18], [9.61, 6.35, 0.96], [1.33, 8.21, 0.12], [7.57, 5.96, 6.1], [4.49, 8.08, 1.26], [8.91, 8.92, 6.8], [9.06, 9.21, 0.63], [0.07, 9.0, 8.73], [2.46, 10.42, 3.9], [2.23, 4.68, 5.07]], "In": [[5.61, 5.29, 1.54], [3.22, 10.13, 7.79], [9.9, 3.41, 0.63], [3.79, 7.33, 4.81], [7.35, 7.67, 3.31], [6.78, 3.24, 4.37], [3.44, 0.15, 0.75], [4.67, 1.91, 9.17], [6.08, 9.78, 9.83], [0.62, 7.86, 5.01], [0.74, 2.27, 3.78], [1.81, 6.0, 2.11], [8.82, 0.58, 3.27], [1.79, 3.26, 7.96], [9.34, 3.24, 6.45], [2.56, 6.6, 7.99], [9.99, 5.78, 8.32], [8.66, 0.87, 9.21], [5.15, 4.65, 7.11]], "O": [[0.4, 6.86, 0.82], [5.54, 6.48, 5.87], [9.42, 5.43, 6.15], [5.32, 2.5, 5.95], [3.8, 8.34, 6.87], [1.88, 6.52, 5.95], [6.98, 1.05, 4.59], [7.04, 4.26, 6.14], [7.7, 2.87, 0.05], [10.24, 1.01, 4.77], [3.63, 4.96, 1.23], [3.1, 4.35, 6.61], [10.8, 6.71, 3.5], [5.44, 7.12, 2.43], [8.51, 7.68, 1.35], [10.25, 1.55, 10.4], [2.01, 0.2, 5.49], [1.07, 4.06, 1.29], [6.48, 0.74, 8.77], [4.44, 6.04, 8.57], [2.64, 2.88, 4.51], [10.44, 8.96, 10.42], [6.29, 8.32, 8.38], [0.3, 2.21, 6.99], [7.95, 10.18, 10.56], [4.77, 9.79, 1.75], [3.02, 5.66, 3.8], [4.86, 10.78, 6.5], [9.2, 3.76, 8.48], [2.32, 8.69, 4.01], [2.03, 1.6, 0.36], [7.41, 9.95, 6.56], [8.89, 3.26, 4.34], [9.85, 10.23, 1.83], [7.86, 7.7, 5.97], [9.36, 4.94, 2.01], [4.13, 10.66, 9.65], [5.43, 8.8, 4.47], [3.18, 3.44, 9.48], [10.23, 1.97, 2.18], [9.66, 10.26, 7.98], [1.06, 5.14, 8.46], [6.18, 3.55, 2.43], [4.05, 0.43, 3.86], [1.6, 8.0, 9.23], [1.68, 9.93, 0.5], [1.57, 0.51, 2.75], [6.92, 0.91, 2.06], [5.33, 7.97, 10.63], [2.81, 7.66, 1.11], [7.66, 9.64, 3.3], [4.75, 2.05, 0.51], [0.55, 4.22, 4.56], [3.15, 1.54, 7.61], [9.28, 5.39, 10.37], [6.42, 5.58, 10.58], [7.25, 5.93, 8.14], [1.19, 10.14, 7.87], [8.41, 1.57, 7.17], [9.98, 7.79, 7.83], [7.73, 5.85, 4.11], [10.25, 9.34, 5.62], [5.96, 3.41, 8.61]], "Sn": [[9.67, 5.13, 4.01], [0.38, 0.51, 1.02], [2.78, 3.4, 0.49], [5.87, 10.56, 3.38], [6.63, 0.9, 6.66], [3.63, 1.53, 5.62], [7.53, 4.34, 9.45], [0.1, 0.24, 6.48], [5.92, 8.53, 6.44]]}}, "density": {"method": "The volume that VASP's r²SCAN+rVV10 gave after the learned potential's quench.", "known_error": "It was 4% from the measured density (root mean square) in 45 oxide glasses and dense films.", "g_per_cm3": 5.87}, "thermal_conductivity": {"method": "Calculated by the harmonic theory of Allen and Feldman, in r²SCAN+rVV10 without spin, by our plane-wave PAW DFT code. That relaxed the cell's atoms again at its volume, to 0.003 eV/Å, and found its force constants by perturbation theory, at 500 eV and Γ. They were interpolated to 4×4×4 wavevectors, with the long-ranged forces of the Born charges. A mode's diffusivity sums its couplings to the others by the heat flux, and we gave that sum's delta function a Gaussian's standard deviation of 1.1 meV, which is four spacings of the lower half of the modes. The modes have Bose–Einstein statistics, and the structure is frozen at every temperature. Anharmonicity, the long free paths of sound waves, any electrons' heat and a film's interfaces are left out.", "known_error": "It usually reads low, and it failed its check on films. For about 55 bulk oxide glasses at room temperature, it gave a median 0.8 of the measured value, and 0.65 to 1.1 for eight in ten. About a quarter of those were measured as diffusivities, which we multiplied by our own heat capacities. For 19 oxide and nitride films the median was 0.8 too, but that range was 0.5 to 1.6, and it predicted the changes between one laboratory's films no better than assuming none. In–Zn and In–Ga–Zn oxides read 0.45 to 0.75, and no oxide of Hf or Zr could be checked. Other temperatures are nearly unchecked, and the cold values can be much lower still, as Si₃N₄'s was at 100 K.", "at_300_k_w_per_m_k": 0.766, "along_x_y_and_z_at_300_k_w_per_m_k": [0.799, 0.793, 0.706], "by_temperature_w_per_m_k": {"100 K": 0.401, "150 K": 0.541, "200 K": 0.641, "250 K": 0.714, "300 K": 0.766, "400 K": 0.831, "500 K": 0.868, "600 K": 0.89}}, "dielectric_response": {"method": "Perturbation theory in r²SCAN+rVV10 by our DFT code, on a shifted 2×2×2 mesh, with the ions' part from the harmonic modes at Γ. One soft mode can dominate that part in a cell.", "known_error": "These weren't themselves checked against measurements. In 356 oxide cells both constants were a median 2% above those of a method in VASP, whose static constant erred by about 25% against measured oxides. That one was 1.6 to 1.8 times too high for five of nine films with much La or Zr, and only 0.4 to 0.6 of the four highest measured constants, those of Nb₂O₅, SrTa₂O₆, LaLuO₃ and a bismuth borate.", "electronic_dielectric_constant": 3.88, "static_dielectric_constant": 13.9, "mean_born_charges_e": {"Al": 2.86, "In": 3.26, "O": -2.05, "Sn": 3.94}}, "run_times": ["r²SCAN+rVV10 relaxation, perturbation theory with a field and Allen–Feldman sums in our DFT code (102 atoms): 556 s on 16 vCPUs (AMD EPYC)."]}